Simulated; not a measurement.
{"property": "migration barrier of a dopant or an impurity", "host": "InGaAs2", "host_structure": "ordered zinc-blende", "guest": "P", "defect": "interstitial P", "charge": 1, "unpaired_electrons": 0, "choice_of_charge": "A rough first look in r²SCAN tried the charges +3, +1, 0 and −1. This one was taken as the lowest of those over part of the gap. It needn't be the stable one at a given Fermi level.", "definition": "The highest point of the lowest path that was found on which the guest can travel without end in at least one direction, counted from the defect's lowest form (a form is a relaxed local minimum), at a fixed charge and spin. As for diffusion in equilibrium, the path needn't pass through that form, though a guest that starts there has to get out of it first. The guest may take a host atom's site while that atom stays beside it (within 3.3 Å for the lowest form, unless the path has a lower one, and about 4.7 Å on the way, or 0.3 Å more in the larger cell). It leaves out the energy to form the defect, and any trapping at others.", "method": "Plane-wave PAW DFT in our DFT code, on the host's r²SCAN lattice, with the supercell fixed and all atoms free. Forms were relaxed from many starts and joined by climbing-image elastic bands, in r²SCAN at 420 eV, in 64 sites with 2×2×2 k-points. The search then went on from its low forms and hops in 144 sites with one mean-value k-point. In all it took 141 relaxations and 99 bands in r²SCAN. r²SCAN's barrier is from single points on the deciding structures, at 520 eV with 2×2×2 k-points. HSE06's adds to each of those the change from r²SCAN to HSE06 in the 64-site cell, where both relaxed the forms and the bands. HSE06 had no search of its own. The barrier has no spin polarisation. Single points at 420 eV, with the searches' k-points, then tested the lowest form and the highest saddle against r²SCAN's triplet and, if that lay under 2.5 eV above, against a start with opposite spins. Warnings about magnetism can come from those. A charged cell has a uniform background, and no correction, which would nearly cancel in a barrier. There is no zero-point, thermal, spin–orbit or added dispersion term.", "known_errors": "Against measured barriers of interstitials, r²SCAN missed 13 in covalent semiconductors, mostly silicon, by 0.11 eV on average (at worst 0.75 too low); 5 of H, Li and He in TiO₂, SnO₂ and In₂O₃ by 0.42 eV on average (at worst 1.15 too low); and 10 loosely measured ones, most in nitrides, by 0.43 eV on average (at worst 1.15 too low). HSE06 did about as well. None was of a halogen or in HfO₂, ZrO₂ or Al₂O₃, and a measured barrier can include trapping or be along a harder direction. The search can miss a lower form or path. A second one, with other random starts and twice the effort, moved 3 of 97 barriers by over 0.1 eV. VASP, on the same structures, came within 0.02 eV of 18 r²SCAN barriers of closed-shell defects in hosts with a gap, on average, and 0.11 at worst.", "migration_barrier_eV": {"r2SCAN": 0.84, "HSE06": 0.84}, "r2SCAN_barrier_is_for_travel": "within the (0 0 1) plane", "directions": {"about": "These are r²SCAN's as relaxed, and those by extent count from form A. Directions and planes are in the conventional cell, and stand for their equivalents, which together may span more dimensions than one path does. All but the lowest had a lighter search, and so are upper bounds.", "r2SCAN_barriers_by_extent_of_travel_eV": {"within the (0 0 1) plane": 0.84, "in all three dimensions": 1.04}}, "path": {"about": "Structures and energies here are r²SCAN's as relaxed, before the final single points, and energies count from form A. A letter stands for all of a form's copies by symmetry, and a hop may be taken either way. Up to five of the lowest forms are listed, with those on the path. Other atoms than those named may lie well off their sites.", "forms": {"A": {"r2SCAN_energy_eV": 0.0, "is": "P between the sites. Nearest to the guest are 1 Ga at 2.25 Å and 2 As at 2.33 to 2.34 Å."}, "B": {"r2SCAN_energy_eV": 0.06, "is": "P 0.5 Å from a site of As, with a displaced As atom 2.3 Å from it. Nearest to the guest are 1 As at 2.33 Å, 1 Ga at 2.36 Å and 2 In at 2.59 to 2.61 Å."}, "C": {"r2SCAN_energy_eV": 0.08, "is": "P 0.4 Å from a site of As, with a displaced As atom 2.3 Å from it. Nearest to the guest are 1 As at 2.33 Å, 1 Ga at 2.39 Å and 2 In at 2.55 to 2.62 Å."}, "D": {"r2SCAN_energy_eV": 0.29, "is": "P between the sites. Nearest to the guest are 2 As at 2.32 Å and 1 In at 2.43 Å."}, "E": {"r2SCAN_energy_eV": 0.55, "is": "P between the sites, with a displaced As atom 2.2 Å from it. Nearest to the guest are 1 As at 2.20 Å and 1 Ga at 2.35 Å."}}, "hops": [{"hop": 1, "between": ["A", "D"], "largest_moves": "P by 1.6 Å", "r2SCAN_energies_along_it_eV": [0.0, 0.14, 0.58, 0.84, 0.73, 0.41, 0.29], "is_the_highest": true}, {"hop": 2, "between": ["A", "A"], "largest_moves": "P by 1.6 Å", "r2SCAN_energies_along_it_eV": [0.0, 0.18, 0.69, 0.18, 0.0]}, {"hop": 3, "between": ["A", "A"], "largest_moves": "Ga by 1.4 Å and P by 0.9 Å", "r2SCAN_energies_along_it_eV": [0.0, 0.3, 0.73, 0.44, 0.12, 0.0]}], "a_sequence_of_hops_that_repeats": [1, 1, 2, 3], "at_the_highest_saddle": "Nearest to the guest are 3 As at 2.31 to 2.56 Å, 1 Ga at 2.54 Å, 1 In at 2.72 Å and 1 Ga at 2.81 Å."}, "r2SCAN_as_relaxed_by_sites_in_the_supercell_eV": {"64": 0.75, "144": 0.84, "64, for the larger cell's form and saddle": 0.75}, "structures": {"about": "The cells are the host's r²SCAN ones. The atoms are those within 4.5 Å of the guest, in Å from it, as r²SCAN relaxed them. The saddle needn't lie beside the lowest form.", "space_group": "P-4m2 (115)", "conventional_cell_ang": [[4.153, 0.0, 0.0], [0.0, 4.153, 0.0], [0.0, 0.0, 5.924]], "supercell_ang": [[12.458, 0.0, 11.847], [0.0, 12.458, 11.847], [0.0, -12.458, 11.847]], "lowest_form": ["P 0.00 0.00 0.00", "Ga 1.81 1.20 -0.59", "As 1.00 -1.96 0.78", "As -1.13 0.27 -2.03", "In -1.03 -1.74 2.46", "Ga -3.18 0.42 -0.65", "In -0.81 2.46 2.19", "As 1.41 3.04 0.86", "As -3.02 -1.64 0.74", "As -2.95 2.51 0.68", "As -0.87 0.45 3.89", "Ga 1.15 -3.89 -0.72", "As 3.53 0.58 -2.09", "In -0.91 -1.77 -3.68", "In 3.23 -1.55 2.24", "As -0.94 -3.77 -2.02", "In -0.80 2.52 -3.50"], "highest_saddle": ["P 0.00 0.00 0.00", "As 1.13 -1.92 -0.62", "As -1.13 0.23 2.19", "Ga -1.37 -2.00 0.76", "As 0.98 2.28 -0.64", "In 1.01 0.24 -2.51", "Ga -1.20 2.42 0.78", "As 3.01 0.19 2.08", "Ga 3.17 -1.91 0.77", "In -3.14 0.20 -2.19", "In 0.99 0.20 3.74", "Ga 3.06 2.28 0.73", "As -3.34 -1.93 -0.67", "As -3.23 2.29 -0.63", "As -1.16 0.19 -3.92"]}, "warnings_in_any_run_including_those_set_aside": {"cutoff_below_recommended": "The cutoff of 420 eV is below the recommended 500 eV.", "lost_moment": "An atom or the cell lost its initial magnetic moment.", "neb_end_point": "The last end point is at least 0.079 eV higher than another geometry on the same side of the energy maximum, so the barrier from this end point is underestimated."}, "run_times": ["a first look at one charge, with several r²SCAN relaxations side by side, in our DFT code (65 atoms): 1,461 s on 16 vCPUs (AMD EPYC).", "a stretch of the search, which is many r²SCAN relaxations and elastic bands, in our DFT code, 12 runs (65 to 145 atoms): 3,335 to 7,106 s each on 16 vCPUs (AMD EPYC).", "r²SCAN single point, in our DFT code, 2 runs (65 atoms): 88 to 90 s each on 16 vCPUs (AMD EPYC).", "r²SCAN single point, at the higher cutoff and on the finer mesh, in our DFT code, 8 runs (145 atoms): 277 to 324 s each on 16 vCPUs (AMD EPYC).", "relaxations in r²SCAN and then in HSE06, in our DFT code, 3 runs (65 atoms): 414 to 593 s each on 16 vCPUs (AMD EPYC).", "elastic bands in r²SCAN and then in HSE06, with their ends' relaxations, in our DFT code, 5 runs (65 atoms): 1,951 to 3,086 s each on 16 vCPUs (AMD EPYC).", "elastic bands in r²SCAN and then in HSE06, with their ends' relaxations, in our DFT code (65 atoms): 1,945 s on 32 vCPUs (AMD EPYC).", "HSE06 single point, in our DFT code (65 atoms): 338 s on 16 vCPUs (AMD EPYC).", "r²SCAN single points that test a closed shell against spin-polarised states, in our DFT code (145 atoms): 769 s on 16 vCPUs (AMD EPYC).", "r²SCAN and HSE06 single points that test a closed shell against spin-polarised states, in our DFT code, 2 runs (65 atoms): 2,022 to 2,335 s each on 16 vCPUs (AMD EPYC)."]}